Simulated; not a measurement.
{"series": "Layers of CH2CHCHCH2*, on the faces of conductors", "what_changes": "the face", "about": "These values are gathered from the members' own records, and the series may have further members that aren't given here. A pair of members is compared in the methods that have both. The methods disagree on it if two put it in opposite orders, each by more than any stated margin, and it's otherwise too close to tell if one is within that margin. Signs are counted likewise. A percentage is null where the mean size is within the margin. Agreement between methods doesn't show that they're right.", "quantities": [{"quantity": "the rise in the mean energy of a copy from a lone one to 3 a nm², with the layer's energy taken as linear between the calculated counts, in eV", "methods_and_checks": ["Plane-wave PAW DFT. rev-vdW-DF2 made the structures and vibrations, from starts that learned potentials proposed, and r²SCAN+rVV10, optB88-vdW and RPBE are single points on those structures. optB88-vdW is close kin to rev-vdW-DF2, so their agreement shows little. RPBE has no dispersion, so it binds large fragments too weakly, to the slab and to each other. A star marks what is adsorbed. Energies are electronic, with no zero-point energy unless they say so. PET-MAD ran with D3 dispersion. Each layer is the lowest that was found with every copy whole and touching the slab, and with no atom of the slab over about 1.8 Å from its site. It has to repeat with the cell, so an order that doesn't fit is missed. Copies may not come within bonding distance, of about 1.25 single bonds, except by metal, Si or B atoms, or as bare P. Nothing here tests a layer against breaking up, or against a compound of the film. Against the 7 densest layers seen in vacuum on Ru and Rh, the mean absolute error was 0.10 of a layer (17% of the mean size) in rev-vdW-DF2, 0.14 (23%) in r²SCAN+rVV10, 0.10 (17%) in optB88-vdW and 0.08 (14%) in RPBE. Ours end where one more molecule binds by under 30 kT, partly at assumed temperatures, and Cl's and Br's were 56% and 31% too dense in rev-vdW-DF2, though slow sticking may limit the measured ones. Against 2 measured falls of binding with coverage on Ru, the mean absolute error was 0.18 eV (41% of the mean size) in rev-vdW-DF2, 0.15 (34%) in r²SCAN+rVV10, 0.18 (40%) in optB88-vdW and 0.07 (16%) in RPBE. So rev-vdW-DF2 met our pass mark (20% in the layers, and 0.2 eV and 50% in the falls). No measured case was of a large ligand, or on Mo or a compound."], "members": [{"member": "Ir(100)", "rev-vdW-DF2": 0.18, "r²SCAN+rVV10": 0.19, "optB88-vdW": 0.17, "RPBE": 0.37}, {"member": "Ir(111)", "rev-vdW-DF2": 0.18, "r²SCAN+rVV10": 0.23, "optB88-vdW": 0.2, "RPBE": 0.39}, {"member": "Ir(211)", "rev-vdW-DF2": 0.63, "r²SCAN+rVV10": 0.65, "optB88-vdW": 0.62, "RPBE": 0.88}, {"member": "Mo(110)", "note": "Its own record lists doubts.", "rev-vdW-DF2": 0.23, "r²SCAN+rVV10": 0.23, "optB88-vdW": 0.2, "RPBE": 0.32}, {"member": "Rh(100)", "rev-vdW-DF2": 0.17, "r²SCAN+rVV10": 0.17, "optB88-vdW": 0.16, "RPBE": 0.35}, {"member": "Rh(111)", "rev-vdW-DF2": 0.14, "r²SCAN+rVV10": 0.17, "optB88-vdW": 0.13, "RPBE": 0.34}, {"member": "Rh(211)", "rev-vdW-DF2": 0.47, "r²SCAN+rVV10": 0.52, "optB88-vdW": 0.44, "RPBE": 0.7}, {"member": "Ru(0001)", "rev-vdW-DF2": 0.23, "r²SCAN+rVV10": 0.28, "optB88-vdW": 0.17, "RPBE": 0.32}, {"member": "Ru(10-11)", "rev-vdW-DF2": 0.26, "r²SCAN+rVV10": 0.31, "optB88-vdW": 0.22, "RPBE": 0.37}, {"member": "Ru(10-15)", "rev-vdW-DF2": 0.75, "r²SCAN+rVV10": 0.79, "optB88-vdW": 0.77, "RPBE": 1.04}], "agreement": {"margin": 0.03, "all methods but RPBE": {"on_each_member's_sign": {"agree": 10, "disagree": 0}, "on_each_pair's_order": {"agree": 31, "disagree": 0, "too_close_to_tell": 14}}, "all methods": {"on_each_member's_sign": {"agree": 10, "disagree": 0}, "on_each_pair's_order": {"agree": 25, "disagree": 4, "too_close_to_tell": 16}}, "r²SCAN+rVV10 against rev-vdW-DF2": {"on_each_member's_sign": {"agree": 10, "disagree": 0}, "on_each_pair's_order": {"agree": 36, "disagree": 0, "too_close_to_tell": 9}, "mean_difference": 0.03, "mean_absolute_difference_as_percent_of_the_mean_size": 9.3, "mean_absolute_difference_in_changes_between_members_as_percent_of_their_mean_size": 10.6}, "optB88-vdW against rev-vdW-DF2": {"on_each_member's_sign": {"agree": 10, "disagree": 0}, "on_each_pair's_order": {"agree": 32, "disagree": 0, "too_close_to_tell": 13}, "mean_difference": -0.016, "mean_absolute_difference_as_percent_of_the_mean_size": 7.4, "mean_absolute_difference_in_changes_between_members_as_percent_of_their_mean_size": 12.5}, "RPBE against rev-vdW-DF2": {"on_each_member's_sign": {"agree": 10, "disagree": 0}, "on_each_pair's_order": {"agree": 25, "disagree": 4, "too_close_to_tell": 16}, "mean_difference": 0.184, "mean_absolute_difference_as_percent_of_the_mean_size": 56.8, "mean_absolute_difference_in_changes_between_members_as_percent_of_their_mean_size": 34.8}}}]}